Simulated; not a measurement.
{"formula": "LiBa2CuAs2", "space_group": "P-6m2", "property": "orbital make-up of the electronic states", "method": {"name": "r²SCAN+rVV10, with Löwdin's projections of the states", "program": "our DFT code", "known_error": "In our tests on 61 crystals, our DFT code and VASP agreed within 0.05 eV on a centre and 1 point on a share nine times in ten, but another choice of orbitals often changes a share by 10 to 60% of itself, and typically moves a centre by 0.1 eV, or by 0.3 for an early metal's d and 0.7 for a metal's p."}, "notes": ["Our DFT code projects the states on free atoms' orbitals, made orthogonal by Löwdin's method, and our own script averages over energy, so counts and shares are approximate.", "A shell's centre is the mean energy of the middle 80% of its filled states, over all its element's atoms, and its marks are the means around their 10% and 90% points. Its count includes its share of the bonds, so a formally empty shell has one too.", "Energies are from the valence-band top, and states are counted down to −12 eV, or −17 for Ba 5p, As 4s and As 4p. A shell may have gaps between its marks, so its centre is a mean and needn't be a level. Weight in a distant band can pull a mark far out, and the centre too.", "The shares of the highest filled and the lowest empty state are means over any states that are degenerate with them. Those within 0.3 eV can differ, since a flatter band nearby can outweigh that state.", "The rest of the states lies in shells that aren't named, such as most elements' outer s, or in no orbital, as between the atoms. Most metals' empty p shells aren't projected on, so their neighbours' counts and shares take in part of that weight.", "The empty d shell of Ba is projected on for the shares, and not for the counts.", "The d shell of Ba is wide enough to take in part of the neighbours' states, so its weight in the filled states can be too high.", "These states are calculated without spin–orbit coupling, which would split Ba 5p."], "caution": "The crystal's structure or ground state is in some doubt; see the notes after the results.", "values": {"filled_shells": {"Ba 5p": {"electrons_per_atom": 6.0, "centre_eV": -13.49, "lower_mark_eV": -13.8, "upper_mark_eV": -12.8}, "Cu 3d": {"electrons_per_atom": 9.8, "centre_eV": -2.7, "lower_mark_eV": -3.3, "upper_mark_eV": -1.8}, "As 4s": {"electrons_per_atom": 1.8, "centre_eV": -9.94, "lower_mark_eV": -11.2, "upper_mark_eV": -8.8}, "As 4p": {"electrons_per_atom": 4.8, "centre_eV": -1.88, "lower_mark_eV": -3.8, "upper_mark_eV": -1.0}}, "shares_within_0.3_eV_of_the_valence_band_top_percent": {"As 4p": 59, "Cu 3d": 23, "Ba 5d": 12, "the rest": 5}, "shares_within_0.3_eV_of_the_conduction_band_bottom_percent": {"Ba 5d": 79, "As 4p": 6, "Cu 3d": 2, "the rest": 12}, "shares_of_the_highest_filled_state_percent": {"As 4p": 69, "Cu 3d": 20, "Ba 5d": 5, "the rest": 6}, "shares_of_the_lowest_empty_state_percent": {"Ba 5d": 84, "As 4p": 4, "the rest": 13}}, "structure": {"cell": {"a": 4.444, "c": 9.002}, "sites": [["Li", "1a", 0, 0, 0], ["Ba", "2h", "1/3", "2/3", 0.2512], ["Cu", "1f", "2/3", "1/3", 0.5], ["As", "1b", 0, 0, 0.5], ["As", "1e", "2/3", "1/3", 0]], "relaxed_in": "r²SCAN+rVV10", "starting_structure": "a calculated one from the Open Quantum Materials Database"}, "ground_state": {"method": "r²SCAN+rVV10", "program": "our DFT code", "energy_above_hull_meV_per_atom": 18, "magnetic_order": "none"}, "notes_on_the_results": {"notes": ["The highest energy at which Ba 5p holds most of the states is −13.25 eV, and the next band begins 2.45 eV above that.", "The remaining notes are on the crystal's structure and ground state.", "At its size, the gap in r²SCAN+rVV10 is typically 20 to 40% too narrow, by our tests, and can be under half the real one."]}, "run_times": {"this_property": ["Our DFT code, r²SCAN+rVV10 single point with density of states, 2 runs (6 atoms, 256 k-points, 1,350-point k-mesh for the density of states): 21 to 22 s each on 16 vCPUs (Intel Xeon).", "Of these, the runs added for the analysis of the shells (methods run: r²SCAN+rVV10) used 5.6 vCPU-minutes.", "Of these, the runs added for the analysis of the band edges (methods run: r²SCAN+rVV10) used 5.9 vCPU-minutes.", "A calculation may also rest on runs that weren't added for it."]}}